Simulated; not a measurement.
{"material": "amorphous B₀.₅Si₀.₅O₁.₅N₀.₁₇ on GaN", "family": "amorphous insulators on GaN and silicon carbide", "design": {"channel": "GaN", "host": "Si", "guest": "B", "share": 0.5, "nitrogen": 0.1}, "what": "one periodic stack of amorphous B₀.₅Si₀.₅O₁.₅N₀.₁₇ and GaN(0001), with two interfaces", "formula": "Ga120B25H18N129O83Si25", "method": "Quenched from the melt with the learned potential PET-MAD, and partly relaxed in r²SCAN with the channel's inner planes held. The barriers use this stack's line-up, HSE06 edges for the channel, and dielectric-dependent PBE0 edges for the vibrating glass. The channel is two mirrored halves, whose backs are capped with hydrogen and face each other across a gap.", "check_against_measurements": {"summary": "Barriers for holes were compared with 18 photoemission values from three groups, mostly of simple oxides on GaN. A change of insulator within one group's values was 0.63 eV off, against 1.03 eV for predicting no change, but among the metal oxides alone it was hardly better than predicting no change. Barriers for electrons failed the same check (1.6 eV off, no better than no change), and oxynitrides, the interface's own dipole and the other properties are unchecked.", "properties": {"barrier for holes": {"bar": "missed, with an error in a change of 0.63 eV, where 0.5 was allowed and predicting no change gives 1.03", "least_change_taken_as_resolved": "0.65 eV"}}, "failed": {"barrier for electrons": "an error in a change of 1.63 eV, against a bar of 0.50 and 1.60 for predicting no change"}}, "caveats": ["The hybrid's gaps of these glasses can miss those of real films by about 2 eV either way. Silica's is 9.9 eV against a measured 8.9 (Afanas'ev and Stesmans, 2000), and MgO's barriers on GaN are 2.3 eV for holes and 0.1 for electrons, against a measured 1.2 and 2.8 (Supardan and colleagues, 2019)."], "caution": "Some of these results are doubtful; see the notes after them.", "against_photoemission": "This very pair wasn't compared. In the check's SiO₂ on GaN, the barrier for holes is within 0.1 eV of the median of 2 series of measurements (whose values span 1.2 eV). Nitrogen moves the valence edge, and this design may miss by another amount.", "quench_ps": 13.8, "barriers_ev": {"electrons": 3.762, "holes": 1.857}, "r2scan_gap_at_one_k_point_ev": 1.646, "largest_force_left_ev_angstrom": 0.101, "structure_from_learned_potential": {"lattice_angstrom": [[9.567, 5.524, 0.0], [-9.567, 5.524, 0.0], [0.0, 0.0, 48.546]], "sites_fractional": [["Ga", 0.0036, 0.4923, 0.5798], ["Ga", 0.1734, 0.8427, 0.5795], ["Ga", 0.998, 0.9914, 0.5761], ["Ga", 0.174, 0.3318, 0.577], ["Ga", 0.3367, 0.6683, 0.5786], ["Ga", 0.3372, 0.1709, 0.5744], ["Ga", 0.5032, 0.5002, 0.5792], ["Ga", 0.6645, 0.8429, 0.5789], ["Ga", 0.4957, 0.9991, 0.5772], ["Ga", 0.6714, 0.3321, 0.5791], ["Ga", 0.8405, 0.6619, 0.5758], ["Ga", 0.8232, 0.1498, 0.5772], ["N", 0.1675, 0.6679, 0.5673], ["N", 0.3345, 0.004, 0.5625], ["N", 0.1613, 0.1613, 0.5642], ["N", 0.3369, 0.5004, 0.565], ["N", 0.4991, 0.8343, 0.5637], ["N", 0.5108, 0.3405, 0.5642], ["N", 0.6699, 0.6716, 0.5673], ["N", 0.8365, 0.9946, 0.5635], ["N", 0.6664, 0.1646, 0.5649], ["N", 0.8394, 0.4945, 0.5647], ["N", 0.0047, 0.8322, 0.5639], ["N", 0.9976, 0.3212, 0.5657], ["Ga", 0.1667, 0.6673, 0.5257], ["Ga", 0.3332, 0.9998, 0.5236], ["Ga", 0.1654, 0.1659, 0.5239], ["Ga", 0.3344, 0.5007, 0.5246], ["Ga", 0.5, 0.8337, 0.5242], ["Ga", 0.5027, 0.3352, 0.5243], ["Ga", 0.6667, 0.6676, 0.5254], ["Ga", 0.8336, 0.9994, 0.5237], ["Ga", 0.6661, 0.1666, 0.5246], ["Ga", 0.8342, 0.4982, 0.5246], ["Ga", 0.0017, 0.8336, 0.524], ["Ga", 0.9993, 0.3316, 0.5249], ["N", 0.0, 0.5, 0.5113], ["N", 0.1667, 0.8333, 0.5113], ["N", 0.0, 0.0, 0.5113], ["N", 0.1667, 0.3333, 0.5113], ["N", 0.3333, 0.6667, 0.5113], ["N", 0.3333, 0.1667, 0.5113], ["N", 0.5, 0.5, 0.5113], ["N", 0.6667, 0.8333, 0.5113], ["N", 0.5, 0.0, 0.5113], ["N", 0.6667, 0.3333, 0.5113], ["N", 0.8333, 0.6667, 0.5113], ["N", 0.8333, 0.1667, 0.5113], ["Ga", 0.0, 0.5, 0.471], ["Ga", 0.1667, 0.8333, 0.471], ["Ga", 0.0, 0.0, 0.471], ["Ga", 0.1667, 0.3333, 0.471], ["Ga", 0.3333, 0.6667, 0.471], ["Ga", 0.3333, 0.1667, 0.471], ["Ga", 0.5, 0.5, 0.471], ["Ga", 0.6667, 0.8333, 0.471], ["Ga", 0.5, 0.0, 0.471], ["Ga", 0.6667, 0.3333, 0.471], ["Ga", 0.8333, 0.6667, 0.471], ["Ga", 0.8333, 0.1667, 0.471], ["N", 0.1667, 0.6667, 0.4578], ["N", 0.3333, 1.0, 0.4578], ["N", 0.1667, 0.1667, 0.4578], ["N", 0.3333, 0.5, 0.4578], ["N", 0.5, 0.8333, 0.4578], ["N", 0.5, 0.3333, 0.4578], ["N", 0.6667, 0.6667, 0.4578], ["N", 0.8333, 1.0, 0.4578], ["N", 0.6667, 0.1667, 0.4578], ["N", 0.8333, 0.5, 0.4578], ["N", 0.0, 0.8333, 0.4578], ["N", 1.0, 0.3333, 0.4578], ["Ga", 0.1667, 0.6667, 0.4175], ["Ga", 0.3333, 1.0, 0.4175], ["Ga", 0.1667, 0.1667, 0.4175], ["Ga", 0.3333, 0.5, 0.4175], ["Ga", 0.5, 0.8333, 0.4175], ["Ga", 0.5, 0.3333, 0.4175], ["Ga", 0.6667, 0.6667, 0.4175], ["Ga", 0.8333, 1.0, 0.4175], ["Ga", 0.6667, 0.1667, 0.4175], ["Ga", 0.8333, 0.5, 0.4175], ["Ga", 0.0, 0.8333, 0.4175], ["Ga", 1.0, 0.3333, 0.4175], ["N", 0.0, 0.5, 0.4043], ["N", 0.1667, 0.8333, 0.4043], ["N", 0.0, 0.0, 0.4043], ["N", 0.1667, 0.3333, 0.4043], ["N", 0.3333, 0.6667, 0.4043], ["N", 0.3333, 0.1667, 0.4043], ["N", 0.5, 0.5, 0.4043], ["N", 0.6667, 0.8333, 0.4043], ["N", 0.5, 0.0, 0.4043], ["N", 0.6667, 0.3333, 0.4043], ["N", 0.8333, 0.6667, 0.4043], ["N", 0.8333, 0.1667, 0.4043], ["Ga", 0.0, 0.5, 0.364], ["Ga", 0.1667, 0.8333, 0.364], ["Ga", 0.0, 0.0, 0.364], ["Ga", 0.1667, 0.3333, 0.364], ["Ga", 0.3333, 0.6667, 0.364], ["Ga", 0.3333, 0.1667, 0.364], ["Ga", 0.5, 0.5, 0.364], ["Ga", 0.6667, 0.8333, 0.364], ["Ga", 0.5, 0.0, 0.364], ["Ga", 0.6667, 0.3333, 0.364], ["Ga", 0.8333, 0.6667, 0.364], ["Ga", 0.8333, 0.1667, 0.364], ["N", 0.1667, 0.6667, 0.3508], ["N", 0.3333, 1.0, 0.3508], ["N", 0.1667, 0.1667, 0.3508], ["N", 0.3333, 0.5, 0.3508], ["N", 0.5, 0.8333, 0.3508], ["N", 0.5, 0.3333, 0.3508], ["N", 0.6667, 0.6667, 0.3508], ["N", 0.8333, 1.0, 0.3508], ["N", 0.6667, 0.1667, 0.3508], ["N", 0.8333, 0.5, 0.3508], ["N", 0.0, 0.8333, 0.3508], ["N", 1.0, 0.3333, 0.3508], ["H", 0.3333, 1.0, 0.3298], ["H", 0.1667, 0.1667, 0.3298], ["H", 0.3333, 0.5, 0.3298], ["H", 0.5, 0.8333, 0.3298], ["H", 0.6667, 0.6667, 0.3298], ["H", 0.6667, 0.1667, 0.3298], ["H", 0.8333, 0.5, 0.3298], ["H", 0.0, 0.8333, 0.3298], ["H", 1.0, 0.3333, 0.3298], ["Ga", 0.9984, 0.4997, 0.0049], ["Ga", 0.1624, 0.8341, 0.0021], ["Ga", 0.9944, 0.9949, 0.0016], ["Ga", 0.1669, 0.3307, 0.0019], ["Ga", 0.3247, 0.6649, 0.9985], ["Ga", 0.3293, 0.1617, 0.9981], ["Ga", 0.4952, 0.4985, 0.9994], ["Ga", 0.6587, 0.8274, 0.0034], ["Ga", 0.4938, 0.9927, 0.9946], ["Ga", 0.6675, 0.344, 0.001], ["Ga", 0.8191, 0.6488, 0.9994], ["Ga", 0.8331, 0.1624, 0.999], ["N", 0.1632, 0.6685, 0.0147], ["N", 0.3362, 0.0012, 0.0126], ["N", 0.1626, 0.1601, 0.0141], ["N", 0.3332, 0.5035, 0.0132], ["N", 0.4901, 0.832, 0.0131], ["N", 0.4949, 0.3303, 0.0124], ["N", 0.6612, 0.6585, 0.014], ["N", 0.8286, 0.9957, 0.0139], ["N", 0.6637, 0.1675, 0.0089], ["N", 0.8323, 0.4957, 0.0165], ["N", 0.9855, 0.8226, 0.0129], ["N", 0.9985, 0.3302, 0.0133], ["Ga", 0.1676, 0.6678, 0.0543], ["Ga", 0.3354, 0.0013, 0.0527], ["Ga", 0.1669, 0.1655, 0.0538], ["Ga", 0.3345, 0.5019, 0.0533], ["Ga", 0.4971, 0.8336, 0.053], ["Ga", 0.4987, 0.3327, 0.0532], ["Ga", 0.6662, 0.6649, 0.0537], ["Ga", 0.8332, 0.9996, 0.0539], ["Ga", 0.6654, 0.1658, 0.0519], ["Ga", 0.833, 0.5, 0.0553], ["Ga", 0.9974, 0.8313, 0.0534], ["Ga", 0.9997, 0.3321, 0.0538], ["N", 0.0, 0.5, 0.0667], ["N", 0.1667, 0.8333, 0.0667], ["N", 0.0, 0.0, 0.0667], ["N", 0.1667, 0.3333, 0.0667], ["N", 0.3333, 0.6667, 0.0667], ["N", 0.3333, 0.1667, 0.0667], ["N", 0.5, 0.5, 0.0667], ["N", 0.6667, 0.8333, 0.0667], ["N", 0.5, 0.0, 0.0667], ["N", 0.6667, 0.3333, 0.0667], ["N", 0.8333, 0.6667, 0.0667], ["N", 0.8333, 0.1667, 0.0667], ["Ga", 0.0, 0.5, 0.107], ["Ga", 0.1667, 0.8333, 0.107], ["Ga", 0.0, 0.0, 0.107], ["Ga", 0.1667, 0.3333, 0.107], ["Ga", 0.3333, 0.6667, 0.107], ["Ga", 0.3333, 0.1667, 0.107], ["Ga", 0.5, 0.5, 0.107], ["Ga", 0.6667, 0.8333, 0.107], ["Ga", 0.5, 0.0, 0.107], ["Ga", 0.6667, 0.3333, 0.107], ["Ga", 0.8333, 0.6667, 0.107], ["Ga", 0.8333, 0.1667, 0.107], ["N", 0.1667, 0.6667, 0.1202], ["N", 0.3333, 1.0, 0.1202], ["N", 0.1667, 0.1667, 0.1202], ["N", 0.3333, 0.5, 0.1202], ["N", 0.5, 0.8333, 0.1202], ["N", 0.5, 0.3333, 0.1202], ["N", 0.6667, 0.6667, 0.1202], ["N", 0.8333, 1.0, 0.1202], ["N", 0.6667, 0.1667, 0.1202], ["N", 0.8333, 0.5, 0.1202], ["N", 0.0, 0.8333, 0.1202], ["N", 1.0, 0.3333, 0.1202], ["Ga", 0.1667, 0.6667, 0.1605], ["Ga", 0.3333, 1.0, 0.1605], ["Ga", 0.1667, 0.1667, 0.1605], ["Ga", 0.3333, 0.5, 0.1605], ["Ga", 0.5, 0.8333, 0.1605], ["Ga", 0.5, 0.3333, 0.1605], ["Ga", 0.6667, 0.6667, 0.1605], ["Ga", 0.8333, 1.0, 0.1605], ["Ga", 0.6667, 0.1667, 0.1605], ["Ga", 0.8333, 0.5, 0.1605], ["Ga", 0.0, 0.8333, 0.1605], ["Ga", 1.0, 0.3333, 0.1605], ["N", 0.0, 0.5, 0.1737], ["N", 0.1667, 0.8333, 0.1737], ["N", 0.0, 0.0, 0.1737], ["N", 0.1667, 0.3333, 0.1737], ["N", 0.3333, 0.6667, 0.1737], ["N", 0.3333, 0.1667, 0.1737], ["N", 0.5, 0.5, 0.1737], ["N", 0.6667, 0.8333, 0.1737], ["N", 0.5, 0.0, 0.1737], ["N", 0.6667, 0.3333, 0.1737], ["N", 0.8333, 0.6667, 0.1737], ["N", 0.8333, 0.1667, 0.1737], ["Ga", 0.0, 0.5, 0.214], ["Ga", 0.1667, 0.8333, 0.214], ["Ga", 0.0, 0.0, 0.214], ["Ga", 0.1667, 0.3333, 0.214], ["Ga", 0.3333, 0.6667, 0.214], ["Ga", 0.3333, 0.1667, 0.214], ["Ga", 0.5, 0.5, 0.214], ["Ga", 0.6667, 0.8333, 0.214], ["Ga", 0.5, 0.0, 0.214], ["Ga", 0.6667, 0.3333, 0.214], ["Ga", 0.8333, 0.6667, 0.214], ["Ga", 0.8333, 0.1667, 0.214], ["N", 0.1667, 0.6667, 0.2272], ["N", 0.3333, 1.0, 0.2272], ["N", 0.1667, 0.1667, 0.2272], ["N", 0.3333, 0.5, 0.2272], ["N", 0.5, 0.8333, 0.2272], ["N", 0.5, 0.3333, 0.2272], ["N", 0.6667, 0.6667, 0.2272], ["N", 0.8333, 1.0, 0.2272], ["N", 0.6667, 0.1667, 0.2272], ["N", 0.8333, 0.5, 0.2272], ["N", 0.0, 0.8333, 0.2272], ["N", 1.0, 0.3333, 0.2272], ["H", 0.3333, 1.0, 0.2482], ["H", 0.1667, 0.1667, 0.2482], ["H", 0.3333, 0.5, 0.2482], ["H", 0.5, 0.8333, 0.2482], ["H", 0.6667, 0.6667, 0.2482], ["H", 0.6667, 0.1667, 0.2482], ["H", 0.8333, 0.5, 0.2482], ["H", 0.0, 0.8333, 0.2482], ["H", 1.0, 0.3333, 0.2482], ["Si", 0.1535, 0.8147, 0.9086], ["O", 0.0645, 0.7729, 0.8798], ["O", 0.6115, 0.7838, 0.9686], ["O", 0.0499, 0.0405, 0.6653], ["Si", 0.9902, 0.442, 0.6793], ["Si", 0.662, 0.9921, 0.6402], ["N", 0.3028, 0.1637, 0.9585], ["O", 0.4034, 0.6954, 0.6138], ["B", 0.3179, 0.7215, 0.7255], ["N", 0.743, 0.5227, 0.9664], ["B", 0.018, 0.4742, 0.8316], ["O", 0.4818, 0.4519, 0.96], ["B", 0.7103, 0.3946, 0.9134], ["O", 0.5491, 0.2938, 0.8553], ["O", 0.495, 0.0594, 0.7138], ["O", 0.7234, 0.349, 0.8883], ["O", 0.4733, 0.4101, 0.7771], ["O", 0.5217, 0.8549, 0.6498], ["O", 0.4503, 0.0018, 0.6132], ["O", 0.3167, 0.8593, 0.9107], ["B", 0.4001, 0.7672, 0.636], ["Si", 0.4695, 0.912, 0.9254], ["B", 0.3475, 0.9639, 0.7652], ["Si", 0.1167, 0.5715, 0.9442], ["O", 0.1325, 0.0345, 0.8094], ["O", 0.4864, 0.4767, 0.6192], ["O", 0.5869, 0.5383, 0.6652], ["O", 0.2844, 0.3428, 0.9176], ["O", 0.821, 0.4209, 0.9303], ["O", 0.991, 0.5072, 0.8062], ["O", 0.1381, 0.9487, 0.9185], ["O", 0.1061, 0.4457, 0.9261], ["O", 0.9208, 0.4444, 0.7603], ["O", 0.0375, 0.3625, 0.8339], ["O", 0.698, 0.9925, 0.6068], ["Si", 0.0875, 0.3583, 0.6316], ["O", 0.1706, 0.2795, 0.7936], ["O", 0.1197, 0.4436, 0.7761], ["B", 0.4223, 0.8125, 0.8444], ["O", 0.1572, 0.8779, 0.9666], ["Si", 0.9418, 0.0429, 0.643], ["N", 0.3358, 0.8079, 0.7012], ["O", 0.3625, 0.08, 0.6484], ["O", 0.2746, 0.7446, 0.6464], ["O", 0.0894, 0.3914, 0.6638], ["O", 0.0423, 0.4523, 0.6146], ["B", 0.0752, 0.299, 0.8537], ["O", 0.3336, 0.2271, 0.6086], ["N", 0.5919, 0.6879, 0.7696], ["O", 0.8156, 0.7755, 0.7432], ["O", 0.3359, 0.037, 0.8376], ["Si", 0.0064, 0.6893, 0.8513], ["O", 0.5749, 0.0399, 0.9046], ["O", 0.5604, 0.4176, 0.7073], ["O", 0.2522, 0.6415, 0.9632], ["O", 0.8462, 0.6372, 0.8405], ["O", 0.9729, 0.3783, 0.7098], ["Si", 0.1751, 0.1903, 0.8194], ["O", 0.2033, 0.9219, 0.6142], ["O", 0.1638, 0.8747, 0.6763], ["O", 0.7029, 0.3395, 0.6159], ["N", 0.7549, 0.1794, 0.7412], ["B", 0.4881, 0.7247, 0.76], ["O", 0.7205, 0.4618, 0.7949], ["O", 0.0764, 0.1819, 0.8448], ["O", 0.8617, 0.1399, 0.963], ["Si", 0.8525, 0.7601, 0.631], ["O", 0.9914, 0.8911, 0.7111], ["Si", 0.1316, 0.329, 0.9114], ["B", 0.6275, 0.5155, 0.9436], ["B", 0.5824, 0.5675, 0.6379], ["O", 0.8143, 0.7268, 0.79], ["O", 0.8447, 0.3933, 0.6632], ["B", 0.336, 0.0007, 0.6246], ["O", 0.3344, 0.2708, 0.831], ["O", 0.9, 0.7716, 0.6625], ["O", 0.268, 0.9158, 0.7882], ["B", 0.7421, 0.7328, 0.7672], ["Si", 0.0313, 0.8966, 0.6791], ["O", 0.3412, 0.2882, 0.6542], ["Si", 0.7531, 0.6021, 0.8129], ["Si", 0.2132, 0.7584, 0.6756], ["O", 0.4291, 0.7667, 0.7812], ["O", 0.022, 0.5512, 0.8537], ["O", 0.5774, 0.2924, 0.7485], ["O", 0.0789, 0.6706, 0.9261], ["Si", 0.6964, 0.2924, 0.6475], ["O", 0.2303, 0.3696, 0.6181], ["O", 0.9258, 0.9274, 0.6182], ["Si", 0.209, 0.9447, 0.816], ["B", 0.638, 0.3843, 0.7236], ["B", 0.5707, 0.4218, 0.6784], ["O", 0.6068, 0.4155, 0.9225], ["O", 0.0196, 0.7452, 0.7438], ["Si", 0.643, 0.782, 0.9368], ["B", 0.5755, 0.0253, 0.8766], ["B", 0.3356, 0.3227, 0.6264], ["O", 0.675, 0.1367, 0.6495], ["O", 0.4813, 0.9688, 0.9567], ["B", 0.0089, 0.4622, 0.7807], ["N", 0.3407, 0.5336, 0.7998], ["O", 0.1944, 0.6749, 0.7403], ["B", 0.4176, 0.2165, 0.655], ["B", 0.1551, 0.7766, 0.7409], ["O", 0.0139, 0.0109, 0.9605], ["O", 0.2063, 0.3434, 0.9658], ["O", 0.9843, 0.1868, 0.6267], ["Si", 0.5742, 0.3455, 0.7811], ["O", 0.7699, 0.4204, 0.7188], ["O", 0.0748, 0.6104, 0.6817], ["N", 0.5023, 0.8976, 0.8622], ["O", 0.6836, 0.6974, 0.6285], ["B", 0.3644, 0.6757, 0.802], ["O", 0.5965, 0.5759, 0.8201], ["O", 0.7912, 0.9223, 0.9285], ["O", 0.5047, 0.2173, 0.8021], ["O", 0.1036, 0.7944, 0.8277], ["N", 0.5624, 0.3019, 0.6641], ["O", 0.1168, 0.3529, 0.879], ["Si", 0.435, 0.204, 0.8324], ["B", 0.9444, 0.8043, 0.7333], ["O", 0.6596, 0.6463, 0.9318], ["Si", 0.5913, 0.127, 0.7415], ["O", 0.4304, 0.7089, 0.7346], ["B", 0.8424, 0.4894, 0.9542], ["Si", 0.499, 0.5499, 0.7929], ["O", 0.336, 0.7196, 0.8266], ["B", 0.2074, 0.4159, 0.7904], ["O", 0.7898, 0.9846, 0.6563], ["Si", 0.3218, 0.3233, 0.9493], ["Si", 0.1628, 0.0052, 0.95], ["Si", 0.913, 0.0631, 0.9422], ["B", 0.3699, 0.9372, 0.7162], ["O", 0.6435, 0.1465, 0.861], ["O", 0.4901, 0.0379, 0.7668], ["O", 0.8936, 0.6701, 0.612], ["N", 0.277, 0.9205, 0.739], ["O", 0.0128, 0.17, 0.9189], ["O", 0.9731, 0.5147, 0.9662], ["B", 0.6394, 0.2634, 0.8686], ["O", 0.516, 0.7926, 0.9218], ["Si", 0.8564, 0.3452, 0.7332]]}, "structure_after_r2scan": {"lattice_angstrom": [[9.567, 5.524, 0.0], [-9.567, 5.524, 0.0], [0.0, 0.0, 48.546]], "sites_fractional": [["Ga", 0.0064, 0.4955, 0.5794], ["Ga", 0.1759, 0.8449, 0.58], ["Ga", 0.0002, 0.9951, 0.5759], ["Ga", 0.1738, 0.3343, 0.5762], ["Ga", 0.3382, 0.6696, 0.5792], ["Ga", 0.3387, 0.1718, 0.5742], ["Ga", 0.5079, 0.504, 0.5784], ["Ga", 0.6677, 0.8439, 0.5791], ["Ga", 0.4978, 0.0004, 0.577], ["Ga", 0.6747, 0.333, 0.579], ["Ga", 0.8423, 0.6649, 0.5758], ["Ga", 0.823, 0.1511, 0.5778], ["N", 0.1704, 0.671, 0.5669], ["N", 0.3357, 0.0051, 0.5625], ["N", 0.1638, 0.1645, 0.564], ["N", 0.3384, 0.5021, 0.565], ["N", 0.5015, 0.8351, 0.5641], ["N", 0.5122, 0.3405, 0.5643], ["N", 0.6738, 0.6746, 0.5661], ["N", 0.8381, 0.9971, 0.5634], ["N", 0.6673, 0.1651, 0.5643], ["N", 0.8416, 0.4977, 0.5647], ["N", 0.0079, 0.8356, 0.564], ["N", 0.9974, 0.3225, 0.5655], ["Ga", 0.1674, 0.6681, 0.5258], ["Ga", 0.3333, 0.9997, 0.5236], ["Ga", 0.1655, 0.1661, 0.5238], ["Ga", 0.3347, 0.5013, 0.5246], ["Ga", 0.5003, 0.8337, 0.5245], ["Ga", 0.5031, 0.3352, 0.5244], ["Ga", 0.6675, 0.6685, 0.5252], ["Ga", 0.8335, 0.9996, 0.5238], ["Ga", 0.6663, 0.1665, 0.5245], ["Ga", 0.8344, 0.4988, 0.5247], ["Ga", 0.0021, 0.834, 0.5242], ["Ga", 0.9987, 0.3315, 0.5249], ["N", 0.0, 0.5, 0.5113], ["N", 0.1667, 0.8333, 0.5113], ["N", 0.0, 0.0, 0.5113], ["N", 0.1667, 0.3333, 0.5113], ["N", 0.3333, 0.6667, 0.5113], ["N", 0.3333, 0.1667, 0.5113], ["N", 0.5, 0.5, 0.5113], ["N", 0.6667, 0.8333, 0.5113], ["N", 0.5, 0.0, 0.5113], ["N", 0.6667, 0.3333, 0.5113], ["N", 0.8333, 0.6667, 0.5113], ["N", 0.8333, 0.1667, 0.5113], ["Ga", 0.0, 0.5, 0.471], ["Ga", 0.1667, 0.8333, 0.471], ["Ga", 0.0, 0.0, 0.471], ["Ga", 0.1667, 0.3333, 0.471], ["Ga", 0.3333, 0.6667, 0.471], ["Ga", 0.3333, 0.1667, 0.471], ["Ga", 0.5, 0.5, 0.471], ["Ga", 0.6667, 0.8333, 0.471], ["Ga", 0.5, 0.0, 0.471], ["Ga", 0.6667, 0.3333, 0.471], ["Ga", 0.8333, 0.6667, 0.471], ["Ga", 0.8333, 0.1667, 0.471], ["N", 0.1667, 0.6667, 0.4578], ["N", 0.3333, 1.0, 0.4578], ["N", 0.1667, 0.1667, 0.4578], ["N", 0.3333, 0.5, 0.4578], ["N", 0.5, 0.8333, 0.4578], ["N", 0.5, 0.3333, 0.4578], ["N", 0.6667, 0.6667, 0.4578], ["N", 0.8333, 1.0, 0.4578], ["N", 0.6667, 0.1667, 0.4578], ["N", 0.8333, 0.5, 0.4578], ["N", 0.0, 0.8333, 0.4578], ["N", 1.0, 0.3333, 0.4578], ["Ga", 0.1667, 0.6667, 0.4175], ["Ga", 0.3333, 1.0, 0.4175], ["Ga", 0.1667, 0.1667, 0.4175], ["Ga", 0.3333, 0.5, 0.4175], ["Ga", 0.5, 0.8333, 0.4175], ["Ga", 0.5, 0.3333, 0.4175], ["Ga", 0.6667, 0.6667, 0.4175], ["Ga", 0.8333, 1.0, 0.4175], ["Ga", 0.6667, 0.1667, 0.4175], ["Ga", 0.8333, 0.5, 0.4175], ["Ga", 0.0, 0.8333, 0.4175], ["Ga", 1.0, 0.3333, 0.4175], ["N", 0.0, 0.5, 0.4043], ["N", 0.1667, 0.8333, 0.4043], ["N", 0.0, 0.0, 0.4043], ["N", 0.1667, 0.3333, 0.4043], ["N", 0.3333, 0.6667, 0.4043], ["N", 0.3333, 0.1667, 0.4043], ["N", 0.5, 0.5, 0.4043], ["N", 0.6667, 0.8333, 0.4043], ["N", 0.5, 0.0, 0.4043], ["N", 0.6667, 0.3333, 0.4043], ["N", 0.8333, 0.6667, 0.4043], ["N", 0.8333, 0.1667, 0.4043], ["Ga", 0.0, 0.5, 0.364], ["Ga", 0.1667, 0.8333, 0.364], ["Ga", 0.0, 0.0, 0.364], ["Ga", 0.1667, 0.3333, 0.364], ["Ga", 0.3333, 0.6667, 0.364], ["Ga", 0.3333, 0.1667, 0.364], ["Ga", 0.5, 0.5, 0.364], ["Ga", 0.6667, 0.8333, 0.364], ["Ga", 0.5, 0.0, 0.364], ["Ga", 0.6667, 0.3333, 0.364], ["Ga", 0.8333, 0.6667, 0.364], ["Ga", 0.8333, 0.1667, 0.364], ["N", 0.1667, 0.6667, 0.3508], ["N", 0.3333, 1.0, 0.3508], ["N", 0.1667, 0.1667, 0.3508], ["N", 0.3333, 0.5, 0.3508], ["N", 0.5, 0.8333, 0.3508], ["N", 0.5, 0.3333, 0.3508], ["N", 0.6667, 0.6667, 0.3508], ["N", 0.8333, 1.0, 0.3508], ["N", 0.6667, 0.1667, 0.3508], ["N", 0.8333, 0.5, 0.3508], ["N", 0.0, 0.8333, 0.3508], ["N", 1.0, 0.3333, 0.3508], ["H", 0.3333, 1.0, 0.3298], ["H", 0.1667, 0.1667, 0.3298], ["H", 0.3333, 0.5, 0.3298], ["H", 0.5, 0.8333, 0.3298], ["H", 0.6667, 0.6667, 0.3298], ["H", 0.6667, 0.1667, 0.3298], ["H", 0.8333, 0.5, 0.3298], ["H", 0.0, 0.8333, 0.3298], ["H", 1.0, 0.3333, 0.3298], ["Ga", 0.997, 0.5035, 0.0044], ["Ga", 0.1617, 0.8368, 0.0018], ["Ga", 0.9916, 0.9959, 0.0003], ["Ga", 0.1653, 0.3313, 0.0021], ["Ga", 0.3218, 0.6653, 0.9993], ["Ga", 0.3286, 0.1634, 0.9981], ["Ga", 0.4924, 0.4977, 0.0005], ["Ga", 0.6627, 0.83, 0.0031], ["Ga", 0.4956, 0.9979, 0.9962], ["Ga", 0.6683, 0.3482, 0.0005], ["Ga", 0.8159, 0.6534, 0.9995], ["Ga", 0.8327, 0.1627, 0.9981], ["N", 0.1623, 0.6713, 0.0149], ["N", 0.3354, 0.0027, 0.013], ["N", 0.161, 0.1601, 0.0138], ["N", 0.331, 0.5043, 0.0137], ["N", 0.4936, 0.8319, 0.012], ["N", 0.4944, 0.3309, 0.0126], ["N", 0.6566, 0.6582, 0.0147], ["N", 0.8304, 0.0005, 0.0145], ["N", 0.6658, 0.1713, 0.0093], ["N", 0.8322, 0.4997, 0.0164], ["N", 0.9848, 0.8255, 0.0125], ["N", 0.997, 0.3331, 0.0125], ["Ga", 0.1671, 0.6681, 0.0544], ["Ga", 0.3349, 0.0015, 0.0529], ["Ga", 0.1662, 0.1651, 0.0535], ["Ga", 0.3341, 0.5017, 0.0536], ["Ga", 0.4982, 0.8333, 0.0527], ["Ga", 0.4988, 0.3325, 0.0532], ["Ga", 0.6658, 0.665, 0.0541], ["Ga", 0.8341, 0.0007, 0.054], ["Ga", 0.6664, 0.167, 0.0518], ["Ga", 0.8329, 0.5003, 0.0552], ["Ga", 0.997, 0.8319, 0.0531], ["Ga", 0.9992, 0.3322, 0.0534], ["N", 0.0, 0.5, 0.0667], ["N", 0.1667, 0.8333, 0.0667], ["N", 0.0, 0.0, 0.0667], ["N", 0.1667, 0.3333, 0.0667], ["N", 0.3333, 0.6667, 0.0667], ["N", 0.3333, 0.1667, 0.0667], ["N", 0.5, 0.5, 0.0667], ["N", 0.6667, 0.8333, 0.0667], ["N", 0.5, 0.0, 0.0667], ["N", 0.6667, 0.3333, 0.0667], ["N", 0.8333, 0.6667, 0.0667], ["N", 0.8333, 0.1667, 0.0667], ["Ga", 0.0, 0.5, 0.107], ["Ga", 0.1667, 0.8333, 0.107], ["Ga", 0.0, 0.0, 0.107], ["Ga", 0.1667, 0.3333, 0.107], ["Ga", 0.3333, 0.6667, 0.107], ["Ga", 0.3333, 0.1667, 0.107], ["Ga", 0.5, 0.5, 0.107], ["Ga", 0.6667, 0.8333, 0.107], ["Ga", 0.5, 0.0, 0.107], ["Ga", 0.6667, 0.3333, 0.107], ["Ga", 0.8333, 0.6667, 0.107], ["Ga", 0.8333, 0.1667, 0.107], ["N", 0.1667, 0.6667, 0.1202], ["N", 0.3333, 1.0, 0.1202], ["N", 0.1667, 0.1667, 0.1202], ["N", 0.3333, 0.5, 0.1202], ["N", 0.5, 0.8333, 0.1202], ["N", 0.5, 0.3333, 0.1202], ["N", 0.6667, 0.6667, 0.1202], ["N", 0.8333, 1.0, 0.1202], ["N", 0.6667, 0.1667, 0.1202], ["N", 0.8333, 0.5, 0.1202], ["N", 0.0, 0.8333, 0.1202], ["N", 1.0, 0.3333, 0.1202], ["Ga", 0.1667, 0.6667, 0.1605], ["Ga", 0.3333, 1.0, 0.1605], ["Ga", 0.1667, 0.1667, 0.1605], ["Ga", 0.3333, 0.5, 0.1605], ["Ga", 0.5, 0.8333, 0.1605], ["Ga", 0.5, 0.3333, 0.1605], ["Ga", 0.6667, 0.6667, 0.1605], ["Ga", 0.8333, 1.0, 0.1605], ["Ga", 0.6667, 0.1667, 0.1605], ["Ga", 0.8333, 0.5, 0.1605], ["Ga", 0.0, 0.8333, 0.1605], ["Ga", 1.0, 0.3333, 0.1605], ["N", 0.0, 0.5, 0.1737], ["N", 0.1667, 0.8333, 0.1737], ["N", 0.0, 0.0, 0.1737], ["N", 0.1667, 0.3333, 0.1737], ["N", 0.3333, 0.6667, 0.1737], ["N", 0.3333, 0.1667, 0.1737], ["N", 0.5, 0.5, 0.1737], ["N", 0.6667, 0.8333, 0.1737], ["N", 0.5, 0.0, 0.1737], ["N", 0.6667, 0.3333, 0.1737], ["N", 0.8333, 0.6667, 0.1737], ["N", 0.8333, 0.1667, 0.1737], ["Ga", 0.0, 0.5, 0.214], ["Ga", 0.1667, 0.8333, 0.214], ["Ga", 0.0, 0.0, 0.214], ["Ga", 0.1667, 0.3333, 0.214], ["Ga", 0.3333, 0.6667, 0.214], ["Ga", 0.3333, 0.1667, 0.214], ["Ga", 0.5, 0.5, 0.214], ["Ga", 0.6667, 0.8333, 0.214], ["Ga", 0.5, 0.0, 0.214], ["Ga", 0.6667, 0.3333, 0.214], ["Ga", 0.8333, 0.6667, 0.214], ["Ga", 0.8333, 0.1667, 0.214], ["N", 0.1667, 0.6667, 0.2272], ["N", 0.3333, 1.0, 0.2272], ["N", 0.1667, 0.1667, 0.2272], ["N", 0.3333, 0.5, 0.2272], ["N", 0.5, 0.8333, 0.2272], ["N", 0.5, 0.3333, 0.2272], ["N", 0.6667, 0.6667, 0.2272], ["N", 0.8333, 1.0, 0.2272], ["N", 0.6667, 0.1667, 0.2272], ["N", 0.8333, 0.5, 0.2272], ["N", 0.0, 0.8333, 0.2272], ["N", 1.0, 0.3333, 0.2272], ["H", 0.3333, 1.0, 0.2482], ["H", 0.1667, 0.1667, 0.2482], ["H", 0.3333, 0.5, 0.2482], ["H", 0.5, 0.8333, 0.2482], ["H", 0.6667, 0.6667, 0.2482], ["H", 0.6667, 0.1667, 0.2482], ["H", 0.8333, 0.5, 0.2482], ["H", 0.0, 0.8333, 0.2482], ["H", 1.0, 0.3333, 0.2482], ["Si", 0.1794, 0.8304, 0.9075], ["O", 0.1069, 0.7958, 0.8772], ["O", 0.7165, 0.8197, 0.9691], ["O", 0.067, 0.0582, 0.6635], ["Si", 0.0076, 0.4507, 0.6793], ["Si", 0.6703, 0.9948, 0.6405], ["N", 0.3068, 0.1701, 0.9584], ["O", 0.4017, 0.695, 0.6144], ["B", 0.3262, 0.7512, 0.7287], ["N", 0.7402, 0.5255, 0.967], ["B", 0.0578, 0.4929, 0.8301], ["O", 0.4824, 0.4603, 0.9609], ["B", 0.7056, 0.392, 0.9152], ["O", 0.6313, 0.304, 0.8509], ["O", 0.5031, 0.0832, 0.7115], ["O", 0.7004, 0.3032, 0.896], ["O", 0.5132, 0.4433, 0.7763], ["O", 0.5311, 0.856, 0.6496], ["O", 0.4585, 0.0066, 0.6131], ["O", 0.3417, 0.8739, 0.9118], ["B", 0.4058, 0.7702, 0.6367], ["Si", 0.4862, 0.9165, 0.9291], ["B", 0.352, 0.0052, 0.7616], ["Si", 0.1216, 0.5841, 0.9447], ["O", 0.1728, 0.0515, 0.8241], ["O", 0.517, 0.4937, 0.6161], ["O", 0.6128, 0.5563, 0.6616], ["O", 0.287, 0.3545, 0.9183], ["O", 0.8369, 0.4664, 0.9273], ["O", 0.0456, 0.5283, 0.8038], ["O", 0.1558, 0.959, 0.9177], ["O", 0.0993, 0.4453, 0.9303], ["O", 0.9606, 0.4465, 0.7597], ["O", 0.0836, 0.3853, 0.834], ["O", 0.7048, 0.9977, 0.6069], ["Si", 0.101, 0.3687, 0.6313], ["O", 0.2184, 0.2853, 0.7985], ["O", 0.1511, 0.4282, 0.776], ["B", 0.461, 0.8025, 0.8513], ["O", 0.1591, 0.8835, 0.9664], ["Si", 0.9527, 0.0558, 0.6425], ["N", 0.345, 0.8261, 0.7026], ["O", 0.3755, 0.0853, 0.6488], ["O", 0.2847, 0.7552, 0.6479], ["O", 0.1117, 0.4088, 0.663], ["O", 0.0705, 0.4682, 0.6128], ["B", 0.1229, 0.3392, 0.8567], ["O", 0.3323, 0.2157, 0.6093], ["N", 0.6067, 0.7217, 0.7722], ["O", 0.8235, 0.8151, 0.7426], ["O", 0.4122, 0.0573, 0.8315], ["Si", 0.054, 0.7155, 0.8481], ["O", 0.6065, 0.0334, 0.9092], ["O", 0.6077, 0.4479, 0.7035], ["O", 0.2569, 0.653, 0.9638], ["O", 0.9035, 0.684, 0.8353], ["O", 0.992, 0.3773, 0.7086], ["Si", 0.2392, 0.2189, 0.8265], ["O", 0.2111, 0.9223, 0.615], ["O", 0.1681, 0.8818, 0.6767], ["O", 0.7317, 0.3343, 0.6143], ["N", 0.7626, 0.1932, 0.7391], ["B", 0.4938, 0.7496, 0.7644], ["O", 0.7736, 0.5183, 0.7886], ["O", 0.1672, 0.2461, 0.8528], ["O", 0.8567, 0.1322, 0.962], ["Si", 0.864, 0.777, 0.6301], ["O", 0.9966, 0.9167, 0.7095], ["Si", 0.1332, 0.3407, 0.9131], ["B", 0.6248, 0.5147, 0.9444], ["B", 0.6029, 0.5869, 0.6345], ["O", 0.8398, 0.7787, 0.7894], ["O", 0.8629, 0.3972, 0.6624], ["B", 0.3445, 0.0038, 0.625], ["O", 0.4055, 0.29, 0.8322], ["O", 0.911, 0.7897, 0.6615], ["O", 0.2705, 0.9732, 0.7842], ["B", 0.7574, 0.7754, 0.7675], ["Si", 0.0418, 0.9134, 0.6784], ["O", 0.3534, 0.2912, 0.6542], ["Si", 0.7977, 0.6471, 0.8097], ["Si", 0.2225, 0.7688, 0.6771], ["O", 0.4289, 0.7752, 0.787], ["O", 0.0466, 0.566, 0.8515], ["O", 0.6099, 0.3278, 0.7454], ["O", 0.0983, 0.6846, 0.9243], ["Si", 0.7142, 0.296, 0.6467], ["O", 0.2373, 0.3623, 0.6186], ["O", 0.9425, 0.9443, 0.6171], ["Si", 0.2584, 0.9719, 0.817], ["B", 0.6809, 0.4164, 0.7211], ["B", 0.6021, 0.4429, 0.6748], ["O", 0.5982, 0.4043, 0.9252], ["O", 0.0252, 0.7798, 0.744], ["Si", 0.6696, 0.7894, 0.9373], ["B", 0.6148, 0.0124, 0.8815], ["B", 0.3164, 0.2961, 0.6276], ["O", 0.682, 0.1376, 0.6508], ["O", 0.4883, 0.9808, 0.959], ["B", 0.0531, 0.4667, 0.7794], ["N", 0.3683, 0.5427, 0.8028], ["O", 0.2024, 0.7115, 0.7431], ["B", 0.4357, 0.2239, 0.6544], ["B", 0.1605, 0.8114, 0.7409], ["O", 0.0181, 0.0155, 0.9589], ["O", 0.2083, 0.3462, 0.9664], ["O", 0.9868, 0.1996, 0.6268], ["Si", 0.6251, 0.3907, 0.7779], ["O", 0.8142, 0.4515, 0.7189], ["O", 0.0864, 0.618, 0.6831], ["N", 0.5496, 0.8791, 0.8692], ["O", 0.6978, 0.725, 0.6265], ["B", 0.3822, 0.6794, 0.8074], ["O", 0.6381, 0.6001, 0.8197], ["O", 0.803, 0.9272, 0.9231], ["O", 0.5779, 0.263, 0.7984], ["O", 0.1735, 0.8124, 0.8263], ["N", 0.5817, 0.3156, 0.6611], ["O", 0.1195, 0.3851, 0.8821], ["Si", 0.5088, 0.2268, 0.8288], ["B", 0.9503, 0.838, 0.7329], ["O", 0.6588, 0.6414, 0.9305], ["Si", 0.6015, 0.1495, 0.7389], ["O", 0.4383, 0.7427, 0.7391], ["B", 0.8486, 0.5117, 0.9532], ["Si", 0.5312, 0.5758, 0.7942], ["O", 0.3662, 0.7139, 0.8341], ["B", 0.2426, 0.4167, 0.7931], ["O", 0.8009, 0.9896, 0.6559], ["Si", 0.3243, 0.3293, 0.9495], ["Si", 0.1685, 0.0113, 0.9493], ["Si", 0.9145, 0.0637, 0.9404], ["B", 0.3767, 0.962, 0.7145], ["O", 0.6802, 0.1297, 0.8648], ["O", 0.4942, 0.065, 0.7638], ["O", 0.8969, 0.6778, 0.612], ["N", 0.2812, 0.9545, 0.7358], ["O", 0.0173, 0.1785, 0.9185], ["O", 0.9774, 0.5357, 0.9658], ["B", 0.6726, 0.246, 0.871], ["O", 0.5247, 0.7907, 0.9317], ["Si", 0.8816, 0.3555, 0.7327]]}, "definitions": "The barrier for holes is the channel's valence edge less the insulator's, and that for electrons is the insulator's conduction edge less the channel's. By our own rule, the glass's valence edge passes over one filled level for every 20 anions, which in oxides usually puts it 0.2 to 0.7 eV under the highest, and with nitrogen can put it further. Its conduction edge passes over up to as many empty levels that are spread over fewer than ten atoms.", "notes_on_the_results": {"known_limit": "Against 12 measured cases on GaN and SiC, ten of this method's conduction edges were within about 0.8 eV, as often high as low. MgO's was about 3 eV too low, and that of an oxide of Al and Ti 1.5 eV too high. So a change in the barrier for electrons between insulators was no better than predicting none. "}, "run_times": ["r²SCAN and HSE06 on the channel's crystal (4 atoms): 11 s on 16 vCPUs (Intel Xeon).", "melt, quench and vibrations of the glass with PET-MAD, 6 runs (128 atoms): 2,780 to 3,045 s each on 4 vCPUs (AMD EPYC).", "r²SCAN relaxation of the glass in the DFT code, 6 runs (128 atoms): 94 to 428 s each on 16 vCPUs (AMD EPYC, Intel Xeon).", "levels of the glass in the DFT code, once with HSE06 and twice with dielectric-dependent PBE0, 6 runs (128 atoms): 265 to 539 s each on 16 vCPUs (AMD EPYC, Intel Xeon).", "melt and quench of the insulator on the channel with PET-MAD, 10 runs (310 atoms): 1,288 to 3,826 s each on 16 vCPUs (AMD EPYC).", "r²SCAN relaxation of the stack in the DFT code, 10 runs (400 atoms): 438 to 1,056 s each on 16 vCPUs (AMD EPYC, Intel Xeon)."]}